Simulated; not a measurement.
{"formula": "Ag6W3O8(TeO3)4", "space_group": "C2/c", "property": "point defect", "of": {"defect": "N on O's site", "site": ["O", "8f", 0.2278, 0.4119, 0.4474]}, "method": {"name": "DD-RSH-CAM supercell at one k-point, with the atoms held where r²SCAN left them after a search in PBEsol, and corrected for its size", "program": "VASP 6.6.1, with our DFT code for the band gap and the permittivities, and pydefect 0.10.1 for the correction", "known_error": "Four deep acceptors' levels were 0.4 to 1.2 eV deeper than measured."}, "notes": ["Only the nearest neighbours are listed, so longer bonds may be left out.", "The remaining notes are on the crystal's structure and ground state.", "r²SCAN puts Cu's and Ag's filled d levels too high, so such a compound's gap is typically 0.8 to 1.5 eV too narrow, and can close.", "With spin–orbit coupling a gap in r²SCAN is usually too narrow, so it needn't be nearer the real one than the gap without."], "caution": "Some of these results are doubtful; see the notes after them.", "structure": {"cell": {"a": 29.822, "b": 6.733, "c": 9.532, "beta": 91.77}, "sites": [["Ag", "8f", 0.0289, 0.1014, 0.4054], ["Ag", "8f", 0.1062, 0.15, 0.7025], ["Ag", "8f", 0.1846, 0.1819, 0.9814], ["W", "4e", 0, 0.5645, 0.25], ["W", "8f", 0.1648, 0.3074, 0.344], ["Te", "8f", 0.08, 0.3584, 0.037], ["Te", "8f", 0.2293, 0.3687, 0.6455], ["O", "8f", 0.0296, 0.3053, 0.1482], ["O", "8f", 0.0329, 0.2726, 0.6518], ["O", "8f", 0.0463, 0.4968, 0.8893], ["O", "8f", 0.0828, 0.1156, 0.9465], ["O", "8f", 0.1248, 0.1861, 0.2304], ["O", "8f", 0.1473, 0.4392, 0.8369], ["O", "8f", 0.1499, 0.2374, 0.5163], ["O", "8f", 0.2075, 0.367, 0.1743], ["O", "8f", 0.2091, 0.0567, 0.336], ["O", "8f", 0.2278, 0.4119, 0.4474]], "relaxed_in": "r²SCAN", "starting_structure": "a measured one from the Crystallography Open Database"}, "values": {"host_band_gap_eV": 4.98, "stable_charges": [1, -1], "transition_levels": [{"charges": "+1/-1", "above_valence_band_eV": 1.52, "below_conduction_band_eV": 3.47}]}, "ground_state": {"method": "r²SCAN", "program": "our DFT code", "energy_above_hull_meV_per_atom": 10, "magnetic_order": "none"}, "notes_on_the_results": {"notes": ["Charges from +1 to −1 were calculated, in a supercell of 132 atoms whose images lie 11.7 Å apart. There, at one mean-value k-point, away from Γ, VASP relaxed eleven defect structures with PBEsol, and then, with r²SCAN, the best at each charge that the defect held. A relaxation stops, often at its first step in the second functional, once it is predicted to gain under 4 meV more in the first or 8 meV in the second, and that gain is counted. One that runs out of steps may have up to 50 meV left. The size correction (after Kumagai and Oba) uses a static permittivity of 17 to 28 by axis. Of three sites it is on the one that is lowest at a charge of −1, by 0.13 and 0.30 eV in PBEsol. Its other charges were started only there, and on another site its levels may differ. Of the ten sites that O has, only three were calculated.", "VASP then ran DD-RSH-CAM on three of the defect's structures and on the perfect cell, with the atoms held. Those are the states that were stable in r²SCAN or might become so, and the hybrid hasn't tested any other charge. The valence-band top is the perfect cell's highest level, moved by r²SCAN's step from its k-point to the true top, and the gap of 5.0 eV is DD-RSH-CAM's by our DFT code. These values leave out spin–orbit coupling, which narrows the ground state's gap by 0.11 eV. DD-RSH-CAM's share of exact exchange falls from 100% at short range to 21% at long range, which is the inverse of the crystal's electronic permittivity, and is half way between at 0.4 Å. Where a band edge is made of d levels whose shell isn't full, DD-RSH-CAM's gap can be far too wide: by 1 to 3 eV in the monoxides from MnO to NiO (Liu et al., 2020, J. Phys.: Condens. Matter 32, 015502). In our tests it is 0.7 eV too wide in TiO₂, whose shell is empty, and in LiCoO₂, whose cobalt has no moment, it is 6.5 eV where HSE06 gives 4.2.", "As the Fermi level rises through the gap, the defect's charge goes from +1 to −1. (+1/−1) lies 1.52 eV above the valence-band top and 3.47 eV below the conduction-band bottom. It takes more than one electron at once (negative U), and there the charge 0 lies 0.47 eV higher.", "Counting from the valence-band top, the study from r²SCAN's energies, in HSE06's gap of 3.9 eV, has (+1/0) unsettled at 0.24 eV; (0/−1) at 0.96 eV. That puts (0/−1) 2.93 eV below HSE06's conduction-band bottom. That study's energy at a charge of 0 isn't plain r²SCAN's, whose self-interaction tends to spread a carrier. The trapped hole's energy is taken from its orbital, as calculated in the same structure without that carrier.", "At a charge of −1, it has 2 Te at 1.96 to 2.24 Å and 1 W at 2.15 Å, where O had 1 Te at 1.91 Å and 1 W at 2.21 Å, and one Ag atom has moved 0.9 Å towards the defect's site. At a charge of +1, it has 1 O at 1.52 Å, 1 Te at 2.03 Å and 1 W at 2.09 Å, where O had 1 Te at 1.91 Å and 1 W at 2.21 Å, and lies 0.5 Å off the site, and 2 O atoms have moved 0.6 to 0.7 Å off their sites.", "At a charge of +1, DD-RSH-CAM leaves a force of 1.1 eV/Å, net of any in the perfect cell, on an atom, so that state might gain up to some tenths of an eV by relaxing. With self-interaction taken out, the study in r²SCAN traps a hole 0.96 eV from the valence-band top, at a charge of 0. Methods can differ by half an eV or more on such a carrier, even on one structure.", "The remaining notes are on the crystal's structure and ground state.", "The ground state's band edges weren't searched for again with spin–orbit coupling, so its gap with that may be too wide."]}, "run_times": {"this_property": ["Our DFT code, r²SCAN DFPT permittivity and Born charges with their ground state (66 atoms, 25 k-points, further k-points of its own for the field's response): 2.0 min on 16 vCPUs (AMD EPYC).", "Our DFT code, RPA@r²SCAN dielectric matrix at one q-point with its ground state (66 atoms, 3 k-points, 3,990 empty bands, 100 eV screening cutoff): 17 min on 16 vCPUs (Intel Xeon).", "Our DFT code, DD-RSH-CAM single point (66 atoms, 6 k-points): 11 min on 32 vCPUs (Intel Xeon).", "Our DFT code, DD-RSH-CAM's screened stand-in single point with band energies (66 atoms, 6 k-points, bands at 5 k-points): 14 min on 32 vCPUs (Intel Xeon).", "Our DFT code, r²SCAN single point (66 atoms, 15 k-points): 19 s on 16 vCPUs (AMD EPYC).", "Our DFT code, HSE06 single point with band energies (66 atoms, 6 k-points, bands at 5 k-points): 8.6 min on 32 vCPUs (AMD EPYC).", "Our DFT code, r²SCAN single point with band energies (66 atoms, 25 k-points, bands at 4 k-points): 22 s on 16 vCPUs (AMD EPYC).", "Our DFT code, r²SCAN DFPT Γ-point phonons, permittivity and Born charges with their ground state (66 atoms, 25 k-points, further k-points of its own for the field's response): 34 min on 16 vCPUs (AMD EPYC).", "pydefect, finite-size charge corrections, 19 runs: 2 to 8 s each on 4 vCPUs (AMD EPYC), summing to 67 s.", "Its runs, timed or not, include those on the perfect crystal, and the semilocal search for the defect's structures."]}}